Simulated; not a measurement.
{"formula": "CaSnSiO5", "space_group": "C2/c", "property": "Seebeck coefficient against doping and temperature", "of": {"carriers": "holes"}, "method": {"name": "Boltzmann equation at a constant relaxation time, on r²SCAN's bands with spin–orbit coupling", "program": "The DFT code and BoltzTraP2 26.3.1"}, "notes": ["BoltzTraP2 interpolated the bands from 258 k-points that symmetry leaves distinct, and misses further points near the edges by about 1 meV.", "Each mass is that of one parabolic band with as many holes and the same conductivity or Seebeck coefficient.", "The values without an axis are for grains of all orientations side by side. In so low a symmetry the axes are the conductivity's principal ones, which are found anew at each doping and temperature.", "While one sign of carrier conducts, the coefficient depends on how the relaxation time changes with energy, and not on its length. The second set of values has scattering in proportion to the density of states, which in doped crystals missed measurements by more, nearly always falling short, and sometimes had the wrong sign.", "Doping only moves the Fermi level in the static crystal's bands, which is crude at 10²¹ per cm³. Phonon drag and polarons are left out, and whether the crystal can be so doped or so heated isn't calculated.", "The remaining notes are on the crystal's structure and ground state.", "The gap in r²SCAN is typically 20 to 30% too narrow, by our tests."], "caution": "Some of these results are doubtful; see the notes after them.", "values": {"net_doping_per_cm3": [1e+18, 1e+19, 1e+20, 1e+21], "seebeck_coefficient_microvolt_per_K": {"300 K": [713, 514, 317, 127], "600 K": [768, 569, 371, 171], "900 K": [793, 594, 396, 195]}, "seebeck_coefficient_with_scattering_by_density_of_states_microvolt_per_K": {"300 K": [684, 486, 290, 109], "600 K": [752, 554, 356, 160], "900 K": [780, 582, 384, 184]}, "seebeck_coefficient_by_axis_microvolt_per_K": {"best conducting": {"300 K": [707, 509, 311, 118], "600 K": [759, 561, 362, 162], "900 K": [783, 585, 386, 185]}, "second": {"300 K": [725, 527, 330, 141], "600 K": [782, 584, 385, 186], "900 K": [808, 609, 411, 210]}, "third": {"300 K": [741, 543, 348, 170], "600 K": [806, 607, 409, 208], "900 K": [826, 627, 429, 227]}}, "conductivity_over_relaxation_time_1e18_per_ohm_m_s": {"300 K": [0.0095, 0.095, 0.95, 8.7], "600 K": [0.0078, 0.078, 0.77, 7.2], "900 K": [0.0063, 0.063, 0.63, 5.8]}, "conductivity_over_relaxation_time_by_axis_1e18_per_ohm_m_s": {"best conducting": {"300 K": [0.021, 0.21, 2.1, 18], "600 K": [0.016, 0.16, 1.6, 15], "900 K": [0.013, 0.13, 1.2, 11]}, "second": {"300 K": [0.0063, 0.063, 0.63, 6.1], "600 K": [0.0058, 0.058, 0.58, 5.6], "900 K": [0.005, 0.05, 0.5, 4.8]}, "third": {"300 K": [0.0013, 0.013, 0.13, 1.4], "600 K": [0.0014, 0.014, 0.14, 1.5], "900 K": [0.0013, 0.013, 0.13, 1.3]}}, "fermi_level_below_the_valence_band_top_eV": {"300 K": [-0.16, -0.1, -0.04, 0.04], "600 K": [-0.36, -0.24, -0.12, 0.01], "900 K": [-0.59, -0.41, -0.23, -0.03]}, "conductivity_mass_in_electron_masses": {"300 K": [3.0, 3.0, 3.0, 3.3], "600 K": [3.6, 3.6, 3.6, 3.9], "900 K": [4.5, 4.5, 4.5, 4.9]}, "seebeck_mass_in_electron_masses": {"300 K": [5.5, 5.5, 5.4, 4.8], "600 K": [4.2, 4.2, 4.1, 3.7], "900 K": [3.4, 3.4, 3.4, 3.1]}, "highest_power_factor_over_relaxation_time_1e10_W_per_m_K2_s": {"300 K": 15, "600 K": 21, "900 K": 22}, "doping_at_that_power_factor_per_cm3": {"300 K": 6e+20, "600 K": 8e+20, "900 K": 1e+21}, "seebeck_coefficient_at_that_power_factor_microvolt_per_K": {"300 K": 172, "600 K": 188, "900 K": 195}, "gap_of_these_bands_eV": 4.26}, "structure": {"cell": {"a": 6.696, "b": 8.902, "c": 7.172, "beta": 113.5}, "sites": [["Ca", "4e", 0, 0.3369, 0.25], ["Sn", "4a", 0, 0, 0], ["Si", "4e", 0, 0.6813, 0.25], ["O", "4e", 0, 0.0876, 0.25], ["O", "8f", 0.1093, 0.2131, 0.628], ["O", "8f", 0.1752, 0.4334, 0.9123]], "relaxed_in": "r²SCAN", "starting_structure": "a measured one from the Crystallography Open Database"}, "ground_state": {"method": "r²SCAN", "program": "dft", "energy_above_hull_meV_per_atom": 0, "magnetic_order": "none"}, "notes_on_the_results": {"notes": ["The bands have a gap of 4.26 eV, against a gap of 4.25 eV without spin–orbit coupling.", "Within 0.3 eV of their top, the valence bands have maxima at the zone-boundary point k = (0.5, 0.5, 0) (one valley) and at a point near k = (0.53, 0, −0.55) (2 valleys, 0.27 eV lower). Here k is in the reciprocal axes of the conventional cell. Valleys with a barrier of under 15 meV between them count as one.", "The highest power factor is sought among the dopings of 10¹⁷ to 10²¹ per cm³ that give the coefficient the carriers' own sign, and leave the Fermi level within 0.5 eV of the gap. At 900 K it is still rising at one of those limits."], "on_the_method": {"known_error": "In our only tests with gaps over 1 eV in r²SCAN, on three oxides and TiCoSb, whose gaps reach 2.2 eV, it fell short of all 14 measured coefficients, typically by a third."}}, "run_times": {"this_property": ["r²SCAN+SOC single point with band energies, 3 runs (16 atoms, 48 k-points): from 16 s (bands at 40 k-points) to 47 s (bands at 186 k-points) on 16 vCPUs (AMD EPYC), summing to 85 s.", "BoltzTraP2, band interpolation and Boltzmann transport (16 atoms, 12 bands, 258 irreducible k-points): 6 s on 4 vCPUs (Intel Xeon).", "BoltzTraP2, band interpolation and search for valleys (16 atoms, 12 bands, 258 irreducible k-points): 3 s on 4 vCPUs (Intel Xeon).", "Together these used 23 vCPU-minutes."]}}